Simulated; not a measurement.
{"formula": "NaPu2F7", "space_group": "R-3m", "property": "refractive index and optical absorption", "method": {"name": "r²SCAN by independent particles, moved to HSE06's gap, without excitons, local fields, phonons or spin–orbit coupling", "program": "dft", "known_error": "We have no test on magnets, and in our tests on 54 other crystals with direct gaps over 1.2 eV, it missed the refractive index measured below the gap by 3% on average."}, "notes": ["Spin–orbit coupling, which is left out, splits a partly filled f shell, and may change the gap and this spectrum markedly.", "The onsets share the error of HSE06's gap. We have no test on such magnets, and in our tests on four magnetic dioxides of actinides HSE06 missed the measured gap by 0.3 eV on average.", "The remaining notes are on the crystal's structure and ground state.", "A partly filled 5f shell has several states in r²SCAN, and a calculation can end in one that is up to 0.1 eV per atom above the lowest, with another gap and another ranking of the magnetic orders.", "r²SCAN puts the filled 5f levels of plutonium too high and the empty ones too low, so the real gap may be much wider than r²SCAN's, as it was by 1.5 to 2 eV in our tests of three dioxides.", "With spin–orbit coupling a gap in r²SCAN is usually too narrow, so it needn't be nearer the real one than the gap without.", "r²SCAN can choose the wrong magnetic order, or give one to a crystal that really has none."], "caution": "Some of these results are doubtful; see the notes after them.", "values": {"refractive_index_at_long_wavelengths": 1.53, "electronic_permittivity": 2.34, "refractive_index_at_589_nm": 1.54, "refractive_index_at_589_nm_by_polarisation": {"across c": 1.53, "along c": 1.57}, "birefringence_at_long_wavelengths": 0.041, "birefringence_at_589_nm": 0.043, "abbe_number": 68, "onset_of_direct_absorption_at_1_per_μm_eV": 3.89, "onset_above_band_gap_eV": 0.05, "onset_of_direct_absorption_at_10_per_μm_eV": 6.31, "direct_absorption_at_589_nm_per_μm": 0, "efficiency_of_an_ideal_solar_cell_0.5_μm_thick_by_direct_absorption_percent": 0.1}, "structure": {"cell": {"a": 4.121, "c": 32.2}, "sites": [["Na", "3a", 0, 0, 0], ["Pu", "6c", 0, 0, 0.4288], ["F", "3b", 0, 0, 0.5], ["F", "6c", 0, 0, 0.0774], ["F", "6c", 0, 0, 0.2239], ["F", "6c", 0, 0, 0.3602]], "relaxed_in": "r²SCAN", "starting_structure": "a calculated one from the Alexandria database"}, "ground_state": {"method": "r²SCAN", "program": "dft", "energy_above_hull_meV_per_atom": 61, "magnetic_order": "antiferromagnetic"}, "notes_on_the_results": {"notes": ["Every transition is moved up by 2.62 eV, which makes the least direct gap 3.84 eV, as in HSE06. That is also its band gap, to within 0.02 eV.", "The transition across r²SCAN's least direct gap is forbidden or nearly so: its Kane energy 2|p|²/m is under 0.01 eV. No transition at that point up to 3.0 eV higher has a mean Kane energy of 1 eV.", "Some polarisation reaches 1 per μm at 3.87 eV, but from 3.97 to 4.66 eV none does, and only at 6.22 eV do they all. By axis, it is first reached at 3.88 eV across c and 6.17 eV along c. In between, the strongest absorption falls back to 0.00 per μm, at 5.20 eV.", "Up to 11 eV, the mean ε₂, smoothed by 0.1 eV, has peaks of 1.2 at 7.0 eV, 0.51 at 8.5 eV, 0.57 at 9.1 eV and 0.73 at 9.7 eV.", "The shift exceeds the gap that it corrects, so the strength of the absorption near the edge is uncertain. Where that absorption is strong, the index is uncertain too, even at long wavelengths. In a magnet one shift for all transitions is crude, and those within an ion's own shell, which colour many such crystals, are missing. With Pu, spin–orbit coupling could lower the edge by anything from almost nothing to about 1.2 eV, and no value from this spectrum is corrected for that. If p, d or f levels of Pu form a band edge, spin–orbit coupling mixes them, which can brighten a weak or forbidden transition, though not one that parity forbids, and can shrink the spread between polarisations. r²SCAN misplaces the f levels of Pu, so the transitions from or to them are unreliable.", "The order of its spins splits polarisations that the given structure makes alike, so the spread of the onsets is unsure, and the birefringence may owe something to that order.", "A weaker band lies below the main absorption, and the onset at 1 per μm may be either's.", "The remaining notes are on the crystal's structure and ground state.", "The ground state's moments on plutonium are the spins alone, without the orbital moments that spin–orbit coupling brings. The real moments on plutonium, and their order, may be quite different, or they may vanish."]}, "run_times": {"this_property": ["HSE06 single point with band energies, 2 runs (20 atoms, 25 k-points, bands at 5 k-points, spin-polarised): 4.5 to 4.9 min each on 16 vCPUs (Intel Xeon).", "PBEsol+U single point, 2 runs (20 atoms, 10 k-points, spin-polarised): 14 to 19 s each on 4 vCPUs (Intel Xeon).", "PBEsol+U search for the lowest filling of the orbitals (20 atoms, 10 k-points, spin-polarised, light settings): 2.0 min on 4 vCPUs (Intel Xeon).", "r²SCAN single point with independent-particle optics, 2 runs (20 atoms, 196 k-points, spin-polarised): 52 s (1 k-point for the optics, 75 empty bands) and 18 min (114 empty bands, k·p interpolation between the k-points) on 16 vCPUs (Intel Xeon).", "Together these used 7.6 vCPU-hours."]}}